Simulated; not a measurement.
{"formula": "TiCu5In2", "space_group": "P4/mmm", "property": "orbital make-up of the electronic states", "method": {"name": "r²SCAN, with Löwdin's projections of the states", "program": "our DFT code", "known_error": "In our tests on 61 crystals, our DFT code and VASP agreed within 0.05 eV on a centre and 1 point on a share nine times in ten, but another choice of orbitals often changes a share by 10 to 60% of itself, and typically moves a centre by 0.1 eV, or by 0.3 for an early metal's d and 0.7 for a metal's p."}, "notes": ["Our DFT code projects the states on free atoms' orbitals, made orthogonal by Löwdin's method, and our own script averages over energy, so counts and shares are approximate.", "A shell's centre is the mean energy of the middle 80% of its filled states, over all its element's atoms, and its marks are the means around their 10% and 90% points. Its count includes its share of the bonds, so a formally empty shell has one too.", "Energies are from the Fermi level, and states are counted down to −12 eV, or −17 for Ti 3d, In 5s and In 5p. A shell may have gaps between its marks, so its centre is a mean and needn't be a level. Weight in a distant band can pull a mark far out, and the centre too.", "Densities of states are of both spins, and are converged to about 5%, except beside narrow peaks and in dips. Those at the Fermi level are averaged over about 0.1 eV, so beside a steep edge they take in its tail.", "The rest of the states lies in shells that aren't named, such as most elements' outer s, or in no orbital, as between the atoms. Most metals' empty p shells aren't projected on, so their neighbours' counts and shares take in part of that weight.", "These states are calculated without spin–orbit coupling, which would split In 5p."], "caution": "The crystal's structure or ground state is in some doubt; see the notes after the results.", "values": {"filled_shells": {"Ti 3d": {"electrons_per_atom": 3.0, "centre_eV": -1.75, "lower_mark_eV": -4.8, "upper_mark_eV": -0.2}, "Cu 3d": {"electrons_per_atom": 9.7, "centre_eV": -3.32, "lower_mark_eV": -4.3, "upper_mark_eV": -2.3}, "In 5s": {"electrons_per_atom": 1.3, "centre_eV": -6.68, "lower_mark_eV": -9.0, "upper_mark_eV": -2.0}, "In 5p": {"electrons_per_atom": 3.0, "centre_eV": -3.45, "lower_mark_eV": -6.5, "upper_mark_eV": -0.7}}, "states_at_the_fermi_level_per_eV_per_atom": 0.33, "mean_states_per_eV_per_atom_in_ranges_from_the_fermi_level": {"−1.5 to 0 eV": 0.47, "−0.3 to 0 eV": 0.37, "0 to 0.3 eV": 0.35, "0 to 1.5 eV": 0.48}, "shares_at_the_fermi_level_percent": {"Ti 3d": 53, "In 5p": 16, "Cu 3d": 15, "In 5s": 2, "the rest": 13}, "states_at_the_fermi_level_per_eV_per_atom_of_its_element": {"Ti 3d": 1.38, "Cu 3d": 0.08, "In 5s": 0.026, "In 5p": 0.21}}, "structure": {"cell": {"a": 4.339, "c": 6.161}, "sites": [["Ti", "1a", 0, 0, 0], ["Cu", "1d", 0.5, 0.5, 0.5], ["Cu", "4i", 0, 0.5, 0.2561], ["In", "1b", 0, 0, 0.5], ["In", "1c", 0.5, 0.5, 0]], "relaxed_in": "r²SCAN", "starting_structure": "a calculated one from the Open Quantum Materials Database"}, "ground_state": {"method": "r²SCAN", "program": "our DFT code", "energy_above_hull_meV_per_atom": 57, "magnetic_order": "antiferromagnetic"}, "notes_on_the_results": {"notes": ["Within 1.5 eV of the Fermi level the density of states, per eV and atom and averaged over about 0.1 eV, is highest (0.76) at +1.40 eV. Within 1.5 eV of the Fermi level it is lowest (0.29) at +0.70 eV.", "The remaining notes are on the crystal's structure and ground state.", "DFT often gives a metal weak moments that the real one lacks, so this one's may not be real."]}, "run_times": {"this_property": ["Our DFT code, r²SCAN single point with density of states (16 atoms, 200 k-points, 1,500-point k-mesh for the density of states, spin-polarised): 3.5 min on 16 vCPUs (Intel Xeon)."]}}